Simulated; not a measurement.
{"formula": "Si", "space_group": "Fd-3m", "property": "point defect", "of": {"defect": "interstitial Pd"}, "method": {"name": "r²SCAN supercell at one k-point, searched from several starting structures in PBEsol, corrected for its size, and set against HSE06's band edges, with the energies of the states that are stable or nearly so from a larger supercell of 128 atoms", "program": "VASP 6.6.1, with our DFT code for the band edges and the permittivity, and pydefect 0.10.1 for the correction", "known_error": "Twenty-nine levels of Ti to Cu, nearly all in tetrahedral semiconductors, were 0.2 eV from measured ones on average, but both in gaps of over 3.5 eV were 0.8 too high; formation energies were 0.5 eV off for Schottky and Frenkel pairs, nearly all in halides, and a like calculation of neutral oxygen vacancies was 0.8 eV off; those tests had no larger supercell and no 4d or 5d guest."}, "notes": ["Charges from +4 to 0 were calculated, in a supercell of 54 atoms whose images lie 11.5 Å apart. There, at one mean-value k-point, away from Γ, VASP relaxed ten defect structures with PBEsol, and then, with r²SCAN, the best at each charge that the defect held. A relaxation stops, often at its first step in the second functional, once it is predicted to gain under 4 meV more in the first or 8 meV in the second, and that gain is counted. One that runs out of steps may have up to 50 meV left. The size correction (after Kumagai and Oba) uses a static permittivity of 11.7."], "caution": "Some of these results are doubtful; see the notes after them.", "structure": {"origin_choice": 2, "cell": {"a": 5.444}, "sites": [["Si", "8a", 0.125, 0.125, 0.125]], "relaxed_in": "r²SCAN", "starting_structure": "a measured one from the Crystallography Open Database"}, "values": {"host_band_gap_eV": 1.15, "stable_charges": [0], "further_charges_may_be_stable": true, "transition_levels": [], "formation_energy_with_fermi_level_at_valence_band_top_eV": {"+2": 2.15, "+1": 1.98, "0": 1.8}, "formation_energy_with_fermi_level_in_mid_gap_eV": 1.8, "growth_for_these_energies": {"favours_the_defect": "most", "chemical_potentials_from_elements_at_0_K_eV": {"Pd": -1.02}, "in_equilibrium_with": ["solid Pd₂Si from the Materials Project"]}}, "ground_state": {"method": "r²SCAN", "program": "our DFT code", "energy_above_hull_meV_per_atom": 0, "magnetic_order": "none"}, "notes_on_the_results": {"notes": ["Aligned by the mean electrostatic potential, HSE06's valence-band top lies 0.27 eV below r²SCAN's, and its conduction-band bottom 0.09 eV above r²SCAN's, whose gap is 0.79 eV with the supercell's settings. Unless it is said below, a deep level stays put while those edges move, so its depth changes by that edge's shift.", "With r²SCAN, VASP also relaxed the states that are stable or nearly so in a larger supercell, of 128 atoms whose images lie 15.4 Å apart, and corrected them likewise. That changed their energies by 0.00 eV at +1 and −0.01 eV at 0. The results include those changes, while the structures and any other state's energy are the first cell's. Counting from the valence-band top, the first cell alone gave no level in the gap.", "The defect is neutral at every Fermi level, with no level in the gap. No positive state was found to be stable in the gap (though the crossing (+1/0) lies only 0.18 eV inside the valence band).", "At a charge of 0, it has 10 Si at 2.45 to 2.76 Å.", "At a charge of +2 it or the atoms near it can rearrange, but the best such structure that was found misses being stable by 0.35 eV where it comes nearest: it has 6 Si at 2.37 to 2.41 Å.", "From its element at 0 K, whatever else that would form, it costs 1.02 eV less.", "Where Pd has a partly filled d or f shell, its levels are less sure, since r²SCAN misplaces such a shell. No run was made at a negative charge, since the search stops where PBEsol shows no level of the defect's own for more electrons, so such a state isn't ruled out. At a charge of +1 the defect misses being stable only because an empty level with a wide orbital is taken to move with the valence-band top. If that level is really the defect's own, the defect may turn positive in the gap after all.", "These numbers aren't settled, and are only for information. With the Fermi level at the valence-band top, the formation energy came out at 4.44 eV at a charge of +4.", "With the Fermi level at the valence-band top, the formation energy is 2.91 eV at a charge of +3. By these runs that charge is never stable, and in a larger cell the defect may not keep it.", "At a charge of +1, where it isn't stable, the last carriers may be the band's own, which only so small a cell holds near the defect. Only its likeliest places were calculated, so a lower one may have been missed. Only the nearest neighbours are listed, so longer bonds may be left out.", "The functionals r²SCAN, HSE06 and DD-RSH-CAM agree that this defect stays neutral, with no donor or acceptor level. Further charges may be stable in each. These results aren't independent: each hybrid starts from r²SCAN's structures and spins and tries no other charge, and r²SCAN takes HSE06's band edges.", "Across a series of dopants between the atoms in this crystal, r²SCAN, HSE06 and DD-RSH-CAM mostly agree on the trend of the levels that all three give as values. Among 7 dopants, 17 pairs of those levels have the same charges and lie at least 5% of the gap apart in some functional, and all three put 15 of these pairs in the same order. That leaves out any level that one of them doesn't settle, on which they may agree less. On whether a dopant can turn positive, negative, both or neither anywhere in the gap, they agree for 14 of the 14 whose stable charges all three give.", "The remaining notes are on the crystal's structure and ground state.", "At its size, the gap in r²SCAN is typically 20 to 40% too narrow, by our tests, and can be under half the real one."]}, "run_times": {"this_property": ["Our DFT code, r²SCAN single point (2 atoms, 6×6×6 k-mesh): 5 s on 4 vCPUs (Intel Xeon).", "Our DFT code, HSE06 single point with band energies (2 atoms, 7×7×7 k-mesh, bands at 3 k-points): 4 s on 16 vCPUs (Intel Xeon).", "Our DFT code, r²SCAN single point with band energies (2 atoms, 432 k-points, bands at 4 k-points): 5 s on 4 vCPUs (Intel Xeon).", "Our DFT code, r²SCAN DFPT Γ-point phonons, permittivity and Born charges with their ground state (2 atoms, 7×7×7 k-mesh, 12×12×12 k-mesh for the density and further k-points of its own for the field's response): 14 s on 4 vCPUs (Intel Xeon).", "pydefect, finite-size charge corrections, 13 runs: 2 to 4 s each on 4 vCPUs (AMD EPYC), summing to 34 s.", "Its runs, timed or not, include those on the perfect crystal, and any on an element, but not those behind its hull of competing phases."]}}